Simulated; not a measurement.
{"formula": "Sr2Au2Zn", "space_group": "C2/m", "property": "Bader charges", "method": {"name": "r²SCAN, with Bader's analysis of the density", "program": "our DFT code", "known_error": "In our tests on over 100 crystals, our DFT code's and VASP's mean charges of an element differed by 0.01 e in the median, and by about 0.3 e at most, in perchlorates, where our DFT code's match a calculation with all the electrons."}, "notes": ["Sites are numbered by element in the order of the structure's list, and are given only where an element's atoms differ by 0.05 e or more.", "A Bader charge is not an oxidation state: in a salt it's usually smaller, and in an alloy it also counts how the atoms share the space.", "Our own script averages the atoms' charges, and gives any maximum of the density on a bond between two like atoms of a non-metal or metalloid to those atoms.", "Electrons between the atoms, as in an electride, count as an atom's unless the density has a maximum there.", "The values leave out spin–orbit coupling."], "structure": {"cell": {"a": 11.423, "b": 4.556, "c": 11.477, "beta": 118.47}, "sites": [["Sr", "4i", 0.0123, 0, 0.34], ["Sr", "4i", 0.1907, 0, 0.1117], ["Au", "4i", 0.3475, 0, 0.433], ["Au", "4i", 0.4881, 0, 0.1224], ["Zn", "4i", 0.2788, 0, 0.6459]], "relaxed_in": "r²SCAN", "starting_structure": "a calculated one from the Alexandria database"}, "values": {"mean_charges_e": {"Sr": 1.36, "Au": -1.34, "Zn": -0.04}, "charges_of_unlike_sites_e": {"Au1": -1.19, "Au2": -1.49}, "mean_basin_volumes_Å3": {"Sr": 20.7, "Au": 35.1, "Zn": 19.7}}, "ground_state": {"method": "r²SCAN", "program": "our DFT code", "energy_above_hull_meV_per_atom": 15, "magnetic_order": "none"}, "run_times": {"this_property": ["Our DFT code, r²SCAN single point with Bader charges (10 atoms, 450 k-points): 24 s on 16 vCPUs (AMD EPYC)."]}}